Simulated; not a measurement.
{"formula": "SrMgZn2In2", "space_group": "P-3m1", "property": "optical response and colour of a metal", "method": {"name": "r²SCAN", "program": "dft", "known_error": "In our tests on 21 metals, its reflectance near 633 nm missed the measured one by 4 percentage points in the median, but by 19 to 28 in copper, TiN and AuAl₂, and in an earlier test by 38 in VN."}, "notes": ["The spectrum is that of independent particles, without local fields or spin–orbit coupling. The free electrons' damping isn't calculated, but taken as 0.1 eV. The transitions between bands are smeared by 0.1 eV, and their lifetimes, which would smooth peaks and dips, are left out.", "A reflectance is a flat surface's at normal incidence, and the colour is that of its mirror reflection in daylight. They and ε are means over polarisations. The film is free-standing and has that mean ε, and the sunlight is AM1.5G. The sphere is far smaller than the wavelength, and a value for a range is a mean over photon energy. The dip is the lowest clear local minimum from 390 to 750 nm, and its place is only rough.", "The lowest plasmon is taken as the first energy at which ε₁ rises through zero with an ε₂ under 2, or under 5 if that zero is sharp. The strongest peak of energy loss can lie far higher. Over 8 eV ε₁ often grazes zero, so the plasmon can be many eV wide, and another zero could have counted. Its energy hasn't been tested against measurement."], "structure": {"cell": {"a": 4.633, "c": 7.647}, "sites": [["Sr", "1a", 0, 0, 0], ["Mg", "1b", 0, 0, 0.5], ["Zn", "2d", "1/3", "2/3", 0.2973], ["In", "2d", "1/3", "2/3", 0.711]], "relaxed_in": "r²SCAN", "starting_structure": "a calculated one from the Alexandria database"}, "values": {"unscreened_plasma_energy_of_free_electrons_eV": 4.94, "least_unscreened_plasma_energy_over_polarisations_eV": 4.55, "polarisation_of_plasmon_and_onset": "across c", "lowest_plasmon_eV": 11.26, "interband_onset_eV": null, "reflectance_percent": {"450 nm": 67, "550 nm": 64, "633 nm": 62, "650 nm": 62}, "permittivity_at_633_nm": {"ε1": -6.7, "ε2": 31}, "dip_in_reflectance": {"wavelength_nm": 660, "reflectance_percent": 61}, "interband_ε2": {"0.5 eV": 46, "0.75 eV": 29, "1 eV": 20, "1.25 eV": 17, "1.5 eV": 41, "2 eV": 30, "3 eV": 11, "5 eV": 4.4}, "plasmonic_quality_−ε1/ε2_at_633_nm": 0.22, "colour_CIELAB": {"L*": 84, "a*": 0, "b*": -2, "C*": 2}, "sunlight_absorbed_by_an_opaque_piece_percent": 36, "daylight_through_a_10_nm_film_percent": 16, "width_of_hyperbolic_range_eV": 0.0, "absorption_of_a_small_sphere_in_water_um2_per_um3": {"400 to 700 nm": 12, "700 to 1350 nm": 4.6}, "mean_interband_ε2_from_800_to_2500_nm": 28}, "ground_state": {"method": "r²SCAN", "program": "dft", "energy_above_hull_meV_per_atom": 96, "magnetic_order": "none"}, "notes_on_the_results": {"notes": ["The free electrons' plasma energy is 4.94 eV (5.1 across c and 4.6 along c). The plasmon is given for light polarised across c, where the crystal conducts best. That polarisation's ε₁ first rises through zero at 1.21 eV, but with an ε₂ of 21 that is too damped to count as a plasmon. The lowest zero that is sharp, or has little loss, is the plasmon at 11.26 eV.", "Up to 8 eV, the mean ε₂ of the transitions between bands has a local peak of 42 at 1.6 eV. For light polarised across c, the ε₂ of the transitions between bands is already over 1 at 0.3 eV, the lowest energy that is looked at, so no onset is given. A clear window, in which it stays under 1 just above the plasmon, is looked for only where the plasmon lies under 5 eV.", "At 633 nm, by axis, ε is −9.5 + 38i across c and −0.89 + 17i along c. Depending on the polarisation, it reflects 68% across c and 52% along c, a contrast of 16 points.", "The absorption of a small sphere of it in water has no strong, clear peak between 0.5 and 5 eV, but rises to 127 μm² per μm³ by 5 eV. The sphere's plasmon needs ε₁ near −3.5 and a small ε₂.", "From 4.11 eV to 4.45 eV, ε₁ is negative for one polarisation and positive for another, and that is the widest of several such stretches. But to count as hyperbolic it has to be larger in size than ε₂ in both, and no such range is 0.05 eV wide. Within that stretch it comes nearest at 4.28 eV, where ε is −6.6 + 5.0i across c and 0.98 + 9.1i along c."]}, "run_times": {"this_property": ["r²SCAN single point with independent-particle optics (6 atoms, 450 k-points, 82 bands, k·p interpolation between the k-points): 71 s on 4 vCPUs (Intel Xeon)."]}}